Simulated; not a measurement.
{"formula": "Y2Pd4Al5", "space_group": "Fmmm", "property": "optical response and colour of a metal", "method": {"name": "r²SCAN", "program": "dft", "known_error": "In our tests on 21 metals, its reflectance near 633 nm missed the measured one by 4 percentage points in the median, but by 19 to 28 in copper, TiN and AuAl₂, and in an earlier test by 38 in VN."}, "notes": ["The spectrum is that of independent particles, without local fields or spin–orbit coupling. The free electrons' damping isn't calculated, but taken as 0.1 eV. The transitions between bands are smeared by 0.1 eV, and their lifetimes, which would smooth peaks and dips, are left out.", "A reflectance is a flat surface's at normal incidence, and the colour is that of its mirror reflection in daylight. They and ε are means over polarisations. The film is free-standing and has that mean ε, and the sunlight is AM1.5G. The sphere is far smaller than the wavelength, and a value for a range is a mean over photon energy. The dip is the lowest clear local minimum from 390 to 750 nm, and its place is only rough.", "The lowest plasmon is taken as the first energy at which ε₁ rises through zero with an ε₂ under 2, or under 5 if that zero is sharp. The strongest peak of energy loss can lie far higher. Over 8 eV ε₁ often grazes zero, so the plasmon can be many eV wide, and another zero could have counted. Its energy hasn't been tested against measurement."], "values": {"unscreened_plasma_energy_of_free_electrons_eV": 3.52, "least_unscreened_plasma_energy_over_polarisations_eV": 3.41, "polarisation_of_plasmon_and_onset": "none, as they are those of the mean ε", "lowest_plasmon_eV": 14.24, "interband_onset_eV": null, "reflectance_percent": {"450 nm": 40, "550 nm": 54, "633 nm": 57, "650 nm": 58}, "permittivity_at_633_nm": {"ε1": -4.5, "ε2": 16}, "dip_in_reflectance": {"wavelength_nm": 410, "reflectance_percent": 39}, "interband_ε2": {"0.5 eV": 71, "0.75 eV": 44, "1 eV": 38, "1.25 eV": 28, "1.5 eV": 25, "2 eV": 16, "3 eV": 11, "5 eV": 7.1}, "plasmonic_quality_−ε1/ε2_at_633_nm": 0.28, "colour_CIELAB": {"L*": 78, "a*": 1, "b*": 13, "C*": 13}, "sunlight_absorbed_by_an_opaque_piece_percent": 42, "daylight_through_a_10_nm_film_percent": 33, "width_of_hyperbolic_range_eV": 0.0, "absorption_of_a_small_sphere_in_water_um2_per_um3": {"400 to 700 nm": 21, "700 to 1350 nm": 5.3}, "mean_interband_ε2_from_800_to_2500_nm": 38}, "structure": {"cell": {"a": 5.384, "b": 9.204, "c": 16.192}, "sites": [["Y", "8i", 0, 0, 0.3743], ["Pd", "16m", 0, 0.1614, 0.1299], ["Al", "4a", 0, 0, 0], ["Al", "8e", 0.25, 0.25, 0], ["Al", "8f", 0.25, 0.25, 0.25]], "relaxed_in": "r²SCAN", "starting_structure": "a calculated one from the Alexandria database"}, "ground_state": {"method": "r²SCAN", "program": "dft", "energy_above_hull_meV_per_atom": 48, "magnetic_order": "none"}, "notes_on_the_results": {"notes": ["The free electrons' plasma energy is 3.52 eV (3.7 along a, 3.4 along b and 3.5 along c). The mean ε₁ first rises through zero at 2.62 eV, but with an ε₂ of 9.6 that is too damped to count as a plasmon. The lowest zero that is sharp, or has little loss, is the plasmon at 14.24 eV.", "Up to 8 eV, the mean ε₂ of the transitions between bands has a local peak of 12 at 3.4 eV. It is already over 1 at 0.3 eV, the lowest energy that is looked at, so no onset is given. A clear window, in which it stays under 1 just above the plasmon, is looked for only where the plasmon lies under 5 eV.", "At 633 nm, depending on the polarisation, it reflects 55% along a, 60% along b and 58% along c, a contrast of 5 points.", "The absorption of a small sphere of it in water has no strong, clear peak between 0.5 and 5 eV, but rises to 71 μm² per μm³ by 5 eV. The sphere's plasmon needs ε₁ near −3.5 and a small ε₂.", "From 3.27 eV to 3.80 eV, ε₁ is negative for one polarisation and positive for another, and that is the widest of several such stretches. But to count as hyperbolic it has to be larger in size than ε₂ in both, and no such range is 0.05 eV wide. Within that stretch it comes nearest at 3.48 eV, where ε is −1.6 + 12i along a, 1.5 + 9.7i along b and 1.0 + 14i along c."]}, "run_times": {"this_property": ["r²SCAN single point with independent-particle optics (11 atoms, 288 k-points, 144-point k-mesh for the optics, 145 bands, k·p interpolation between the k-points): 90 s on 4 vCPUs (AMD EPYC)."]}}